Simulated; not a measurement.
{"film": "amorphous InGaZnO₄", "defect": "one added H", "method": "Plane-wave PAW DFT in VASP 6.6.1, with the potentials In_d, Ga_d_GW, Zn, O and H, at 450 eV, in a periodic amorphous cell of about 72 metal atoms, made self-consistent at the one k-point (¼, ¼, ¼). Each run begins with a rough one in PBEsol, which in a charged cell gives a BRMIX warning, as it starts from neutral atoms. Every run is a single point at a structure that r²SCAN relaxed in our DFT code, in a cell that a learned potential had quenched. A defect's structure is a minimum from a search about one site. It needn't be the lowest there, nor its charge the stable one. The cell has one defect for about 100 O, and a uniform background cancels any charge. Its O are matched to the perfect film's by the least movement, which also names any vacant site, and a distance from the defect is from the nearest of that site and its H. r²SCAN and LAK are meta-GGAs, and HSE06 is a screened hybrid. A quadrupole coupling, as NMR sees it, is C_Q = eQV_zz/h, where V_zz is the largest principal value in size of the electric field gradient at the nucleus, with the atoms at rest and no spin. η is that tensor's asymmetry, from 0 to 1, and near 1 the sign of C_Q means little. Q is 2.85783 for ²H, −25.58 for ¹⁷O, 772 for ¹¹⁵In, 107 for ⁷¹Ga and 122 for ⁶⁷Zn, in mb (Pyykkö, Mol. Phys. 116, 1328, 2018), the last good to 8%. The cores are frozen, so their polarisation is left out. The atoms described are any H, any hydroxyl's O, the nearest metal to any H on metal and, where electrons are trapped, the nearby metal or pair of metals whose spheres gain most s electrons in r²SCAN. Beside an H, those must also match the metals that hold the electrons in our DFT code. If that leaves no O or no metal, the most changed one is added, which is that within 4 Å whose 1s level the defect moves most, up or down. In, Ga and Zn count as bonded to O within 2.65, 2.35 and 2.5 Å, and to H within 2.45, 2.2 and 2.25, and H to O within 1.3.", "film's_making": "The film is modelled by 8 cubic, periodic and stoichiometric cells of 168 atoms, with no surface and no hydrogen of their own. A learned potential cooled each from a melt, at 10 K/ps from 1,900 to 700 K, at no pressure. r²SCAN relaxed the cells to zero pressure, though a cube keeps a shear stress of about 1 GPa, and aged them: it put a vacancy (neutral, and +2) or a proton at each O, or a hydride beside each metal atom, relaxed, undid that and relaxed again, and kept any form that was over 0.04 eV lower with no O–O or metal–metal bond. A wider search can still find lower ones. A sputtered or ALD film isn't made so, and its structure may differ.", "known_errors": "Against PySCF's r²SCAN with all electrons in 11 small molecules, the gradients at In, Ga and Zn were on average 10 to 12% too small with the usual potentials, and 2 to 4% with semicore ones, which free the next s and p shells. With either they were about 4% too small at O, and 3% too large at H. In four cells of amorphous InGaZnO₄, semicore potentials raised In's by 10%, Ga's by 9% and Zn's by 4%. No value here is corrected for that. In five defects' cells with the usual potentials, a cutoff of 600 eV or four k-points moved an element's in r²SCAN by under 1% on average. No larger cell was tried, and no second code has repeated a film.", "lab_check": "Against seven measured couplings of Zn, Ga and O in crystalline oxides and hydroxides, r²SCAN's median miss was 20%, which misses our bar of 15%, LAK's 20% and HSE06's 18%. r²SCAN's were 20 to 26% too small at three Ga, 43% at the one Zn, and up to 17% too large at three O. With semicore potentials, which we tried afterwards, its median miss was 18%. We found none at In or H, or in a film.", "series": "Quadrupole couplings: added H atoms in amorphous InGaZnO₄", "cell": {"name": "cell 3, site 113, from a search of the whole cell", "atoms_with_no_defect": "In24 Ga24 Zn24 O96", "side_Å": 12.92, "film's_density_g/cm³": 5.84}, "charge": "−1", "hydrogen_is": "a hydroxyl", "atoms_within_4_Å_of_the_defect_or_described_below,_by_their_numbers_in_this_cell,_xyz_in_Å": "H 168: 0.00 0.00 0.00; O 130: -0.31 -0.92 -0.01; O 135: -0.04 1.98 0.84; Ga 25: 0.67 -2.31 0.85; Ga 43: -2.02 -1.29 1.18; In 7: 2.22 1.64 0.72; O 131: -1.48 -0.13 2.53; Ga 42: -1.37 1.73 2.06; O 163: 1.39 -1.49 2.30; O 113: 2.22 1.66 -1.58; O 114: -0.20 0.62 -3.15; O 118: -3.07 -1.08 -0.26; O 92: 2.13 -1.25 -2.15; O 133: 3.30 -0.07 0.18; O 165: -1.07 -2.86 1.37; Ga 46: 0.76 2.06 -2.66; In 9: 0.51 0.08 3.44; In 12: -2.50 -1.00 -2.24; Ga 40: 3.23 0.10 -1.70; O 148: 1.98 1.37 2.77; Zn 58: 0.73 -1.11 -3.43; O 122: -0.83 -2.20 -3.02; O 125: 1.52 -3.66 -0.01; O 147: 0.39 3.59 -1.71; Zn 52: -3.88 0.59 -3.83", "about_this_form": ["Unlike most, this form came from a search of the whole cell, and its H lies within 3.5 Å of the site.", "Its H is bonded as at charge +1, and metals nearby trap the two further electrons. Except in Ga-rich films with no In, such forms nearly always lie over their site's form at +1 in HSE06, even with the Fermi level at the conduction edge.", "The film doesn't go back once this defect is undone, so its changes include a lasting rearrangement."], "nuclei": [{"nucleus": "²H of atom 168", "is": "a hydroxyl's H", "neighbours_(and_how_many_O_each_metal_has)": "nearest O at 0.967 and 2.15 Å; its O has Ga at 1.91 Å (4 O), Ga at 2.12 Å (5 O)", "C_Q_MHz": {"r²SCAN": 0.293, "LAK": 0.293, "HSE06": 0.294}, "η": {"r²SCAN": 0.05, "LAK": 0.05, "HSE06": 0.05}}, {"nucleus": "¹⁷O of atom 130", "is": "a hydroxyl's O", "neighbours_(and_how_many_O_each_metal_has)": "Ga at 1.91 Å (4 O), Ga at 2.12 Å (5 O); H at 0.967 Å", "from_the_defect_Å": 0.97, "in_the_perfect_film": "Ga at 1.86 Å (4 O), Ga at 2.04 Å (5 O), In at 2.15 Å (6 O)", "moved_from_there_Å": 0.3, "in_the_perfect_film_in_r²SCAN": {"C_Q_MHz": -4.12, "η": 0.93}, "C_Q_MHz": {"r²SCAN": -6.88, "LAK": -7.01, "HSE06": -6.96}, "η": {"r²SCAN": 0.67, "LAK": 0.63, "HSE06": 0.68}}, {"nucleus": "¹¹⁵In of atom 12", "is": "a metal with a share of the trapped electrons", "neighbours": "O at 2.06, 2.20 and 2.30 Å; nearest metal Zn at 2.64 Å", "from_the_defect_Å": 3.51, "in_the_perfect_film": "O at 2.08, 2.13, 2.15, 2.15, 2.49 and 2.58 Å; nearest metal Ga at 3.00 Å", "moved_from_there_Å": 0.79, "s_electrons_gained_in_r²SCAN": 0.17, "in_the_perfect_film_in_r²SCAN": {"C_Q_MHz": 401, "η": 0.6}, "C_Q_MHz": {"r²SCAN": 390, "LAK": 391, "HSE06": 410}, "η": {"r²SCAN": 0.8, "LAK": 0.83, "HSE06": 0.83}}, {"nucleus": "⁶⁷Zn of atom 52", "is": "a metal with a share of the trapped electrons", "neighbours": "O at 2.03, 2.04 and 2.07 Å; nearest metal In at 2.64 Å", "from_the_defect_Å": 5.49, "in_the_perfect_film": "O at 1.89, 1.94, 2.02 and 2.07 Å; nearest metal Zn at 2.72 Å", "moved_from_there_Å": 0.24, "s_electrons_gained_in_r²SCAN": 0.05, "in_the_perfect_film_in_r²SCAN": {"C_Q_MHz": -24.5, "η": 0.47}, "C_Q_MHz": {"r²SCAN": 19.9, "LAK": 20.6, "HSE06": 20.5}, "η": {"r²SCAN": 0.43, "LAK": 0.47, "HSE06": 0.48}}], "other_atoms_within_4_Å": {"columns": "the atom (and its neighbours), its distance from the defect in Å, C_Q in MHz in the perfect film in r²SCAN, the same here in r²SCAN, LAK and HSE06, and η here in r²SCAN", "rows": ["O 135 (InGaZn) 2.15 -5.57 -5.48 -5.27 -5.66 0.91", "Ga 25 (4 O) 2.55 24.6 24.6 24.8 25.7 0.90", "Ga 43 (5 O) 2.67 -21.3 -22.3 -22.5 -23.1 0.91", "In 7 (6 O, was 5 O) 2.85 281 312 309 327 0.33", "O 131 (In2Ga2) 2.93 -1.78 -2.00 -1.86 -2.13 0.44", "Ga 42 (4 O) 3.02 -30.3 -27.9 -28.0 -29.4 0.59", "O 163 (In2Ga) 3.07 5.33 5.16 4.75 5.39 0.51", "O 113 (InGa2) 3.19 4.11 4.34 4.01 4.57 0.55", "O 114 (GaZn2, was InGaZn2) 3.21 -3.41 -4.56 -4.28 -4.75 0.56", "O 118 (In2Ga) 3.27 3.33 3.66 3.20 3.95 0.84", "O 92 (InGaZn) 3.28 5.57 5.50 5.08 5.71 0.35", "O 133 (InGa2) 3.30 5.44 5.22 4.84 5.46 0.68", "O 165 (Ga3) 3.34 5.02 5.46 5.04 5.70 0.27", "Ga 46 (4 O) 3.45 30.0 29.4 29.3 30.5 0.73", "In 9 (5 O) 3.48 115 -144 -141 -154 0.53", "Ga 40 (4 O) 3.64 16.4 17.8 17.9 18.5 0.77", "O 148 (In2Ga) 3.67 5.19 5.09 4.68 5.34 0.10", "Zn 58 (4 O) 3.68 18.4 -10.9 -11.0 -11.1 0.81", "O 122 (InGaZn2) 3.83 -1.55 3.77 3.47 3.93 0.78", "O 125 (InGaZn2) 3.96 3.95 3.79 3.50 4.01 0.89", "O 147 (InGa2) 3.99 4.84 5.00 4.76 5.13 0.20"]}, "run_times": ["r²SCAN ground state, with core levels and field gradients, in VASP, 2 runs (168 to 169 atoms): 440 to 784 s each on 16 vCPUs (AMD EPYC).", "LAK ground state, with core levels and field gradients, in VASP (169 atoms): 781 s on 16 vCPUs (AMD EPYC).", "HSE06 ground state, with core levels and field gradients, in VASP (169 atoms): 3,118 s on 16 vCPUs (AMD EPYC)."]}